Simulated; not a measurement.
{"formula": "Nb3Br8", "space_group": "P-3m1", "property": "orbital make-up of the electronic states", "method": {"name": "r²SCAN+rVV10, with Löwdin's projections of the states", "program": "our DFT code", "known_error": "In our tests on 61 crystals, our DFT code and VASP agreed within 0.05 eV on a centre and 1 point on a share nine times in ten, but another choice of orbitals often changes a share by 10 to 60% of itself, and typically moves a centre by 0.1 eV, or by 0.3 for an early metal's d and 0.7 for a metal's p."}, "notes": ["Our DFT code projects the states on free atoms' orbitals, made orthogonal by Löwdin's method, and our own script averages over energy, so counts and shares are approximate.", "A shell's centre is the mean energy of the middle 80% of its filled states, over all its element's atoms, and its marks are the means around their 10% and 90% points. Its count includes its share of the bonds, so a formally empty shell has one too.", "Energies are from the valence-band top, and states are counted down to −17 eV. A shell may have gaps between its marks, so its centre is a mean and needn't be a level. Weight in a distant band can pull a mark far out, and the centre too.", "The shares of the highest filled and the lowest empty state are means over any states that are degenerate with them. Those within 0.3 eV can differ, since a flatter band nearby can outweigh that state.", "The rest of the states lies in shells that aren't named, such as most elements' outer s, or in no orbital, as between the atoms. Most metals' empty p shells aren't projected on, so their neighbours' counts and shares take in part of that weight.", "These states are calculated without spin–orbit coupling, which would split Br 4p.", "The remaining notes are on the crystal's structure and ground state.", "r²SCAN+rVV10 can choose the wrong magnetic order, or give one to a crystal that really has none."], "caution": "The crystal's structure or ground state is in some doubt; see the notes after the results.", "structure": {"cell": {"a": 7.09, "c": 13.031}, "sites": [["Nb", "6i", 0.4679, 0.5321, 0.246], ["Br", "2d", "1/3", "2/3", 0.0942], ["Br", "2d", "1/3", "2/3", 0.646], ["Br", "6i", 0.1633, 0.8367, 0.8637], ["Br", "6i", 0.1673, 0.8327, 0.381]], "relaxed_in": "r²SCAN+rVV10", "starting_structure": "a calculated one from the Materials Cloud three-dimensional crystals database, as copied in the data set Massive Atomic Diversity"}, "values": {"filled_shells": {"Nb 4d": {"electrons_per_atom": 4.0, "centre_eV": -3.01, "lower_mark_eV": null, "upper_mark_eV": -0.7}, "Br 4p": {"electrons_per_atom": 5.2, "centre_eV": -4.23, "lower_mark_eV": -6.0, "upper_mark_eV": -2.5}}, "shares_within_0.3_eV_of_the_valence_band_top_percent": {"Nb 4d": 68, "Br 4p": 29, "the rest": 4}, "shares_within_0.3_eV_of_the_conduction_band_bottom_percent": {"Nb 4d": 73, "Br 4p": 23, "the rest": 4}, "shares_of_the_highest_filled_state_percent": {"Nb 4d": 68, "Br 4p": 28, "the rest": 4}, "shares_of_the_lowest_empty_state_percent": {"Nb 4d": 73, "Br 4p": 22, "the rest": 5}}, "ground_state": {"method": "r²SCAN+rVV10", "program": "our DFT code", "energy_above_hull_meV_per_atom": 0, "magnetic_order": "antiferromagnetic", "kind_of_order_is_decided_in_this_method": false}, "notes_on_the_results": {"notes": ["Part of Nb 4d lies far down, among the s bands, which pull its lower mark down to −7.8 eV, so that isn't given as a value.", "The remaining notes are on the crystal's structure and ground state.", "The magnetic order is undecided, since the lowest states are too close to rank with confidence.", "The gap depends on the order: in r²SCAN+rVV10 and on the same k-points, another state, with a net moment of 1.0 μB per formula unit, has a gap that is 0.15 eV narrower.", "Where a spin is spread over several atoms, as here, the gap in r²SCAN+rVV10 was typically about half of HSE06's in our tests."]}, "run_times": {"this_property": ["Our DFT code, r²SCAN+rVV10 single point with density of states (22 atoms, 75 k-points, 405-point k-mesh for the density of states, spin-polarised): 2.6 min on 16 vCPUs (AMD EPYC)."]}}